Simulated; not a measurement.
{"formula": "LaPd3Rh4O12", "space_group": "Im-3", "property": "optical response and colour of a metal", "method": {"name": "r²SCAN", "program": "dft", "known_error": "In our tests on 21 metals, its reflectance near 633 nm missed the measured one by 4 percentage points in the median, but by 19 to 28 in copper, TiN and AuAl₂, and in an earlier test by 38 in VN."}, "notes": ["The spectrum is that of independent particles, without local fields or spin–orbit coupling. The free electrons' damping isn't calculated, but taken as 0.1 eV. The transitions between bands are smeared by 0.1 eV, and their lifetimes, which would smooth peaks and dips, are left out.", "A reflectance is a flat surface's at normal incidence, and the colour is that of its mirror reflection in daylight. They and ε are means over polarisations. The film is free-standing and has that mean ε, and the sunlight is AM1.5G. The sphere is far smaller than the wavelength, and a value for a range is a mean over photon energy.", "These are the figures of the magnetic order that is given, and can change much with that order. The plasma energy and colour can be far off if the moments are false. r²SCAN misplaces the f levels of La, so the transitions from or to them are unreliable.", "The lowest plasmon is taken as the first energy at which ε₁ rises through zero with an ε₂ under 2, or under 5 if that zero is sharp. The strongest peak of energy loss can lie far higher. Over 8 eV ε₁ often grazes zero, so the plasmon can be many eV wide, and another zero could have counted. Its energy hasn't been tested against measurement.", "The remaining notes are on the crystal's structure and ground state.", "Without a U, r²SCAN can turn an insulating oxide or halide with moments into a metal.", "r²SCAN can give a metal moments that are too large, or that the real one lacks, and can choose the wrong order."], "caution": "The crystal's structure or ground state is in some doubt; see the notes after the results.", "values": {"unscreened_plasma_energy_of_free_electrons_eV": 1.05, "lowest_plasmon_eV": 22.86, "interband_onset_eV": null, "reflectance_percent": {"450 nm": 40, "550 nm": 35, "633 nm": 34, "650 nm": 34}, "permittivity_at_633_nm": {"ε1": 9.8, "ε2": 7.9}, "interband_ε2": {"0.5 eV": 27, "0.75 eV": 15, "1 eV": 4.0, "1.25 eV": 2.3, "1.5 eV": 5.2, "2 eV": 7.8, "3 eV": 8.8, "5 eV": 6.7}, "colour_CIELAB": {"L*": 66, "a*": -3, "b*": -6, "C*": 6}, "sunlight_absorbed_by_an_opaque_piece_percent": 65, "daylight_through_a_10_nm_film_percent": 41, "absorption_of_a_small_sphere_in_water_um2_per_um3": {"400 to 700 nm": 12, "700 to 1350 nm": 5.3}, "mean_interband_ε2_from_800_to_2500_nm": 8.8}, "structure": {"cell": {"a": 7.57}, "sites": [["La", "2a", 0, 0, 0], ["Pd", "6b", 0, 0.5, 0.5], ["Rh", "8c", 0.25, 0.25, 0.25], ["O", "24g", 0, 0.1737, 0.301]], "relaxed_in": "r²SCAN", "starting_structure": "a calculated one from the Alexandria database"}, "ground_state": {"method": "r²SCAN", "program": "dft", "energy_above_hull_meV_per_atom": 13, "magnetic_order": "ferromagnetic", "kind_of_order_is_decided_in_this_method": false}, "notes_on_the_results": {"notes": ["The mean ε₁ first rises through zero at 0.97 eV, but with an ε₂ of 4.6 that is too damped to count as a plasmon. With such a loss a zero counts only if its width is under a fifth of its energy, and this one's width is 0.26 eV, which depends on the assumed damping. The lowest zero that is sharp, or has little loss, is the plasmon at 22.86 eV.", "Up to 8 eV, the mean ε₂ of the transitions between bands has local peaks of 14 at 2.6 eV, 9.0 at 5.2 eV and 5.6 at 7.4 eV. It is already over 1 at 0.3 eV, the lowest energy that is looked at, so no onset is given. A clear window, in which it stays under 1 just above the plasmon, is looked for only where the plasmon lies under 5 eV.", "Between 0.5 and 5 eV, a small sphere of it in water absorbs with its most prominent peak at 0.93 eV, where its cross-section for each volume is 16 μm² per μm³ and ε is −1.5 + 5.5i. By 5 eV that cross-section has risen further, to 31. The sphere's plasmon needs ε₁ near −3.5 and a small ε₂.", "The remaining notes are on the crystal's structure and ground state.", "The magnetic order is undecided, since the lowest states are too close to rank with confidence.", "The ground state's Fermi level lies about 0.8 eV below a gap of about 0.5 eV, with 3 holes between them for every 20 atoms."]}, "run_times": {"this_property": ["r²SCAN single point with independent-particle optics (20 atoms, 8×8×8 k-mesh, 223 bands, k·p interpolation between the k-points, spin-polarised): 1.9 min on 16 vCPUs (Intel Xeon)."]}}